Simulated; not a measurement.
{"material": "amorphous Nd₀.₆Ta₀.₄O₁.₁₆N₀.₅ on GaN", "family": "amorphous insulators on GaN and silicon carbide", "design": {"channel": "GaN", "host": "Nd", "guest": "Ta", "share": 0.4, "nitrogen": 0.3}, "what": "one cell of amorphous Nd₀.₆Ta₀.₄O₁.₁₆N₀.₅", "formula": "Nd21Ta14N17O41", "method": "Quenched from the melt with the learned potential PET-MAD, which also gave the vibrations, and relaxed with its cell in r²SCAN (our DFT code). The gap with vibrations is from one snapshot, so its difference from the gap at rest is noisy. A gap is at Γ. It passes over one filled level for every 20 anions, and up to as many empty ones that are spread over fewer than ten atoms. The optical permittivity is from r²SCAN in VASP.", "check_against_measurements": {"summary": "Barriers for holes were compared with 18 photoemission values from three groups, mostly of simple oxides on GaN. A change of insulator within one group's values was 0.63 eV off, against 1.03 eV for predicting no change, but among the metal oxides alone it was hardly better than predicting no change. Barriers for electrons failed the same check (1.6 eV off, no better than no change), and oxynitrides, the interface's own dipole and the other properties are unchecked.", "properties": {"barrier for holes": {"bar": "missed, with an error in a change of 0.63 eV, where 0.5 was allowed and predicting no change gives 1.03", "least_change_taken_as_resolved": "0.65 eV"}}, "failed": {"barrier for electrons": "an error in a change of 1.63 eV, against a bar of 0.50 and 1.60 for predicting no change"}}, "known_limit": "Against 12 measured cases on GaN and SiC, ten of this method's conduction edges were within about 0.8 eV, as often high as low. MgO's was about 3 eV too low, and that of an oxide of Al and Ti 1.5 eV too high. So a change in the barrier for electrons between insulators was no better than predicting none. Where our DFT code holds a lanthanide's 4f shell in the core, it uses pslibrary's PAW files with an added f projector. That projector was set by agreement with VASP, so a repeat in VASP isn't wholly independent.", "caveats": ["The learned potential treated Nd as La. DFT has Nd with its 4f shell in the core, so the edges leave out any 4f levels.", "By our own rule, a cell is partly crystallised if its cations' strongest Bragg peak is over half a perfect crystal's. Glassy ones have 0.15 to 0.4 of it, and some lie between.", "The hybrid's gaps of these glasses can miss those of real films by about 2 eV either way. Silica's is 9.9 eV against a measured 8.9 (Afanas'ev and Stesmans, 2000), and MgO's barriers on GaN are 2.3 eV for holes and 0.1 for electrons, against a measured 1.2 and 2.8 (Supardan and colleagues, 2019)."], "quench_ps": 13.8, "partly_crystallised": false, "density_g_cm3": 7.439, "optical_permittivity_zz": 4.785, "gap_ev": {"r2scan": 3.293, "hse06": 4.077, "dielectric_dependent_pbe0": 4.511, "dielectric_dependent_pbe0_with_vibrations": 4.053}, "cations": {"Nd": {"anions_around": 6.905, "median_bond_angstrom": 2.473}, "Ta": {"anions_around": 5.143, "median_bond_angstrom": 1.965}}, "largest_force_left_ev_angstrom": 0.033, "structure_from_learned_potential": {"lattice_angstrom": [[11.461, 0.0, 0.0], [0.0, 11.461, 0.0], [0.0, 0.0, 11.461]], "sites_fractional": [["Ta", 0.0156, 0.2598, 0.8772], ["Nd", 0.5701, 0.8497, 0.1639], ["N", 0.7735, 0.9667, 0.7328], ["Nd", 0.1037, 0.6271, 0.8361], ["O", 0.6199, 0.6883, 0.3073], ["N", 0.0809, 0.8518, 0.7597], ["O", 0.3605, 0.5002, 0.1134], ["Nd", 0.9675, 0.0496, 0.6785], ["O", 0.1382, 0.2504, 0.9898], ["Ta", 0.9296, 0.01, 0.1329], ["N", 0.1515, 0.0184, 0.576], ["O", 0.672, 0.6003, 0.8466], ["Nd", 0.7809, 0.7572, 0.7919], ["O", 0.9895, 0.082, 0.8791], ["O", 0.4842, 0.2559, 0.3221], ["O", 0.4019, 0.7991, 0.2671], ["O", 0.6638, 0.378, 0.6815], ["N", 0.2127, 0.175, 0.2501], ["O", 0.3627, 0.5427, 0.4078], ["N", 0.9389, 0.6536, 0.1986], ["Nd", 0.785, 0.0272, 0.3777], ["O", 0.1154, 0.5224, 0.0373], ["Ta", 0.6218, 0.9706, 0.6791], ["O", 0.6832, 0.3481, 0.1546], ["Nd", 0.4002, 0.4307, 0.5766], ["O", 0.871, 0.5929, 0.6772], ["Ta", 0.0018, 0.7987, 0.3158], ["O", 0.152, 0.7498, 0.2723], ["N", 0.4113, 0.3316, 0.773], ["Ta", 0.2023, 0.8785, 0.6402], ["Nd", 0.7925, 0.4367, 0.8448], ["Ta", 0.5098, 0.1279, 0.4272], ["Ta", 0.1066, 0.3765, 0.6525], ["Nd", 0.4814, 0.6515, 0.8165], ["O", 0.9076, 0.6551, 0.9349], ["O", 0.7248, 0.7555, 0.5653], ["Nd", 0.4237, 0.9577, 0.9131], ["O", 0.7204, 0.7161, 0.0815], ["O", 0.476, 0.6075, 0.621], ["Nd", 0.2921, 0.3966, 0.9463], ["Nd", 0.7607, 0.1038, 0.9057], ["Ta", 0.0314, 0.5119, 0.1759], ["O", 0.2551, 0.7793, 0.5138], ["O", 0.2273, 0.0266, 0.9112], ["N", 0.9167, 0.3983, 0.1964], ["Nd", 0.3109, 0.1385, 0.6551], ["O", 0.5108, 0.2304, 0.5704], ["O", 0.1247, 0.2196, 0.7349], ["N", 0.903, 0.9016, 0.9895], ["N", 0.9648, 0.7107, 0.4545], ["O", 0.5898, 0.0077, 0.0154], ["Ta", 0.0908, 0.9342, 0.9343], ["Ta", 0.8304, 0.6411, 0.5279], ["O", 0.7712, 0.5153, 0.4396], ["N", 0.3707, 0.0579, 0.4532], ["O", 0.2967, 0.6032, 0.8918], ["O", 0.142, 0.4809, 0.2918], ["N", 0.0302, 0.4173, 0.8078], ["O", 0.3397, 0.9288, 0.7124], ["Nd", 0.2655, 0.9436, 0.3095], ["Ta", 0.8188, 0.2594, 0.1956], ["Nd", 0.5479, 0.1767, 0.1292], ["Nd", 0.0865, 0.1734, 0.4107], ["O", 0.8971, 0.1313, 0.5071], ["O", 0.9449, 0.1358, 0.2611], ["N", 0.8717, 0.8783, 0.2253], ["O", 0.0514, 0.945, 0.3675], ["O", 0.5718, 0.8326, 0.7572], ["N", 0.0928, 0.0067, 0.0978], ["N", 0.1969, 0.515, 0.6466], ["O", 0.2281, 0.2942, 0.5417], ["N", 0.5494, 0.0911, 0.7675], ["Nd", 0.3271, 0.3693, 0.2582], ["Nd", 0.8039, 0.3137, 0.5414], ["Nd", 0.4773, 0.7117, 0.4468], ["Ta", 0.8763, 0.7503, 0.0679], ["N", 0.789, 0.1145, 0.1093], ["O", 0.6263, 0.0187, 0.5178], ["O", 0.8845, 0.2896, 0.9742], ["O", 0.6423, 0.2815, 0.8973], ["N", 0.3638, 0.2509, 0.0715], ["O", 0.1387, 0.7848, 0.9875], ["Nd", 0.7253, 0.5446, 0.2327], ["Nd", 0.1686, 0.602, 0.4592], ["O", 0.7527, 0.2335, 0.3479], ["Nd", 0.2943, 0.6852, 0.0993], ["O", 0.4537, 0.7775, 0.0034], ["Ta", 0.2407, 0.1354, 0.0934], ["Ta", 0.5588, 0.2665, 0.7542], ["O", 0.3549, 0.0096, 0.1216], ["O", 0.8733, 0.2381, 0.7445], ["O", 0.9979, 0.3804, 0.5288], ["O", 0.5842, 0.0371, 0.2943]]}, "structure_after_r2scan": {"lattice_angstrom": [[11.585, 0.047, 0.323], [0.047, 10.791, -0.156], [0.323, -0.156, 11.541]], "sites_fractional": [["Ta", 0.0269, 0.2636, 0.8752], ["Nd", 0.5734, 0.8429, 0.1602], ["N", 0.7789, 0.9533, 0.7349], ["Nd", 0.1045, 0.6224, 0.8397], ["O", 0.6239, 0.7067, 0.3085], ["N", 0.0904, 0.846, 0.7627], ["O", 0.3488, 0.5034, 0.1191], ["Nd", 0.9685, 0.036, 0.6703], ["O", 0.1428, 0.2539, 0.983], ["Ta", 0.9151, 0.0219, 0.1267], ["N", 0.1601, 0.0126, 0.5669], ["O", 0.6549, 0.5861, 0.8716], ["Nd", 0.7533, 0.7641, 0.8522], ["O", 0.9932, 0.0805, 0.864], ["O", 0.4822, 0.242, 0.3103], ["O", 0.4042, 0.7872, 0.2608], ["O", 0.6731, 0.3759, 0.6849], ["N", 0.2167, 0.1655, 0.2541], ["O", 0.3567, 0.5322, 0.4054], ["N", 0.9532, 0.646, 0.2023], ["Nd", 0.7912, 0.0044, 0.3885], ["O", 0.1115, 0.5043, 0.0312], ["Ta", 0.6361, 0.9547, 0.6706], ["O", 0.6745, 0.368, 0.1857], ["Nd", 0.3927, 0.436, 0.5777], ["O", 0.8291, 0.6361, 0.6865], ["Ta", 0.0077, 0.8004, 0.3139], ["O", 0.1599, 0.7357, 0.2762], ["N", 0.4192, 0.364, 0.7797], ["Ta", 0.2117, 0.8717, 0.6367], ["Nd", 0.7996, 0.4419, 0.8392], ["Ta", 0.5295, 0.1259, 0.4225], ["Ta", 0.1071, 0.3773, 0.6439], ["Nd", 0.4794, 0.6318, 0.8135], ["O", 0.905, 0.6372, 0.9286], ["O", 0.6875, 0.805, 0.5385], ["Nd", 0.437, 0.9589, 0.9051], ["O", 0.7443, 0.7155, 0.0844], ["O", 0.4789, 0.6152, 0.6145], ["Nd", 0.2965, 0.395, 0.9569], ["Nd", 0.7675, 0.1117, 0.897], ["Ta", 0.0395, 0.4928, 0.1783], ["O", 0.2635, 0.7739, 0.5], ["O", 0.2335, 0.0008, 0.916], ["N", 0.9119, 0.3915, 0.209], ["Nd", 0.3246, 0.1352, 0.6368], ["O", 0.4988, 0.2442, 0.5628], ["O", 0.1376, 0.2214, 0.7306], ["N", 0.8886, 0.907, 0.9847], ["N", 0.9448, 0.7427, 0.4609], ["O", 0.5938, 0.0089, 0.0108], ["Ta", 0.084, 0.9358, 0.9252], ["Ta", 0.8035, 0.679, 0.5359], ["O", 0.7705, 0.5351, 0.4522], ["N", 0.406, 0.0257, 0.4596], ["O", 0.2914, 0.613, 0.8977], ["O", 0.139, 0.4526, 0.2958], ["N", 0.0221, 0.4227, 0.7947], ["O", 0.3419, 0.9295, 0.7071], ["Nd", 0.2733, 0.9394, 0.3299], ["Ta", 0.8013, 0.2619, 0.2233], ["Nd", 0.5592, 0.1927, 0.1159], ["Nd", 0.0792, 0.1802, 0.4063], ["O", 0.9047, 0.1186, 0.5071], ["O", 0.9243, 0.1352, 0.2708], ["N", 0.8855, 0.8766, 0.2218], ["O", 0.0648, 0.9554, 0.3562], ["O", 0.5682, 0.8278, 0.7693], ["N", 0.0729, 0.0354, 0.0816], ["N", 0.1926, 0.5259, 0.6415], ["O", 0.2283, 0.2911, 0.5273], ["N", 0.5512, 0.0908, 0.7564], ["Nd", 0.3297, 0.3629, 0.2614], ["Nd", 0.8092, 0.309, 0.5457], ["Nd", 0.4722, 0.7186, 0.4409], ["Ta", 0.9065, 0.7473, 0.0644], ["N", 0.7804, 0.1347, 0.1058], ["O", 0.6484, 0.0526, 0.5284], ["O", 0.8858, 0.2969, 0.958], ["O", 0.6369, 0.2852, 0.9047], ["N", 0.3692, 0.2249, 0.059], ["O", 0.0888, 0.7766, 0.0062], ["Nd", 0.7468, 0.5624, 0.2398], ["Nd", 0.1679, 0.5952, 0.4484], ["O", 0.7319, 0.2267, 0.376], ["Nd", 0.2962, 0.7035, 0.0945], ["O", 0.4637, 0.7732, 0.9955], ["Ta", 0.2378, 0.1154, 0.0961], ["Ta", 0.5596, 0.2751, 0.7612], ["O", 0.3215, 0.9659, 0.1228], ["O", 0.8707, 0.2299, 0.7341], ["O", 0.001, 0.38, 0.524], ["O", 0.6078, 0.0207, 0.293]]}, "run_times": ["r²SCAN and HSE06 on the channel's crystal in our DFT code (4 atoms): 11 s on 16 vCPUs (Intel Xeon).", "melt, quench and vibrations of the glass with PET-MAD, 6 runs (93 atoms): 1,713 to 1,900 s each on 4 vCPUs (AMD EPYC).", "r²SCAN relaxation of the glass in our DFT code, 6 runs (93 atoms): 199 to 787 s each on 16 vCPUs (AMD EPYC, Intel Xeon).", "levels of the glass in our DFT code, once with HSE06 and twice with dielectric-dependent PBE0, 6 runs (93 atoms): 204 to 430 s each on 16 vCPUs (AMD EPYC, Intel Xeon).", "melt and quench of the insulator on the channel with PET-MAD, 10 runs (282 atoms): 1,299 to 1,952 s each on 16 vCPUs (AMD EPYC).", "r²SCAN relaxation of the stack in our DFT code, 10 runs (372 atoms): 650 to 1,608 s each on 16 vCPUs (AMD EPYC, Intel Xeon)."]}